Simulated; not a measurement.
{"formula": "Ba2AlBiSb", "space_group": "Pmmn", "property": "plasma frequency and Fermi velocity", "method": {"name": "r²SCAN+rVV10", "program": "The DFT code and BoltzTraP2 26.3.1", "known_error": "In our tests on 28 metals, its plasma frequencies missed the measured ones by 13% in the median and were mostly too high, most of all in the magnets Fe and FeSn, at 1.7 and 2.6 times the measured."}, "notes": ["BoltzTraP2 interpolated the bands from 1083 irreducible k-points. The sums over the Fermi surface are at 300 K, without spin–orbit coupling. The plasma frequency is Drude's, unscreened. All electrons are taken to have one mean free path λ, which isn't calculated. Correlations that make electrons heavier are left out.", "These are the figures of the magnetic order that is given, and can change much with that order."], "caution": "The crystal's structure or ground state is in some doubt; see the notes after the results.", "structure": {"origin_choice": 2, "cell": {"a": 4.95, "b": 9.178, "c": 8.345}, "sites": [["Ba", "4e", 0.25, 0.0018, 0.2326], ["Al", "2a", 0.25, 0.25, 0.5848], ["Bi", "2b", 0.25, 0.75, 0.5753], ["Sb", "2a", 0.25, 0.25, 0.8991]], "relaxed_in": "r²SCAN+rVV10", "starting_structure": "a calculated one from the Alexandria database"}, "values": {"plasma_frequency_eV": 2.7, "rms_fermi_velocity_1e5_m_per_s": 5.87, "resistivity_times_mean_free_path_1e-16_ohm_m2": 44.4, "lowest_plasma_frequency_eV": 0.82, "highest_plasma_frequency_eV": 4.18, "resistivity_times_mean_free_path_along_best_axis_1e-16_ohm_m2": 20.5, "resistivity_times_mean_free_path_along_worst_axis_1e-16_ohm_m2": 233, "spin_polarisation_of_current_percent": -3}, "ground_state": {"method": "r²SCAN+rVV10", "program": "dft", "energy_above_hull_meV_per_atom": 98, "magnetic_order": "ferromagnetic", "kind_of_order_is_decided_in_this_method": false}, "notes_on_the_results": {"notes": ["The plasma frequency is 4.18 eV along a, 1.93 along b and 0.82 along c, with a root mean square of 2.70.", "The resistivity times λ is 20.5 × 10⁻¹⁶ Ω m² along a, 68.9 along b and 233 along c, with a harmonic mean of 44.4.", "The mean plasma frequency is 1.88 eV for the majority spin and 1.94 eV for the minority spin, which add in squares. In these sums the two spins have 0.17 and 0.14 states per eV and atom, with root-mean-square velocities of 5.56 and 6.22 × 10⁵ m/s. With one relaxation time, the current's spin polarisation is 3%, in favour of the minority spin.", "The remaining notes are on the crystal's structure and ground state.", "The crystal's relaxation began in space group P2_1/m with 10 atoms in the primitive cell, and ended within 0.03 Å of the higher symmetry of space group Pmmn.", "The magnetic order is undecided, since a rougher run with opposed spins, which are slight within the atomic spheres, ended near or below parallel spins and wasn't followed up. DFT often gives a metal weak moments that the real one lacks, so this one's may not be real."]}, "run_times": {"this_property": ["r²SCAN+rVV10 single point with band energies, 7 runs (10 atoms, 224 k-points, spin-polarised): from 19 s (bands at 64 k-points) to 1.7 min (bands at 320 k-points) on 16 vCPUs, summing to 6.0 min.", "BoltzTraP2, band interpolation and Boltzmann transport, 4 runs (10 atoms): from 4 s (8 bands, 64 irreducible k-points) to 11 s (8 bands, 1,083 irreducible k-points) on 4 vCPUs (AMD EPYC), summing to 25 s.", "Together these used 98 vCPU-minutes."]}}